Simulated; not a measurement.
{"formula": "FrAmTe2", "space_group": "R-3m", "property": "band gap", "method": {"name": "HSE06, without phonons or spin–orbit coupling", "program": "our DFT code", "known_error": "We have no test on such magnets, and in our tests on four magnetic dioxides of actinides HSE06 missed the measured gap by 0.3 eV on average."}, "notes": ["The least direct gap is taken within one spin.", "With americium this gap may depend on the code: in our one test, of its diiodide, VASP's was 0.4 eV narrower than our DFT code's.", "HSE06 with spin–orbit coupling isn't set up here for magnets.", "Spin–orbit coupling, which is left out, splits a partly filled f shell, and may change this gap markedly.", "Coordinates of k are in the reciprocal axes of the conventional cell.", "The remaining notes are on the crystal's structure and ground state.", "Nearly all the compounds of Am and Fr from which the hull is built are copies of like elements' compounds, so a missing competing phase is likelier than usual.", "A partly filled 5f shell has several states in r²SCAN, and a calculation can end in one that is up to 0.1 eV per atom above the lowest, with another gap and another ranking of the magnetic orders. In our tests, r²SCAN's volumes for metals with moments on americium ran from 4 to 15% too large. In our tests against measurement, r²SCAN bound trivalent americium too weakly, by about 0.8 eV for each Am atom, and tetravalent by 0.4. So it can make americium divalent where it really isn't.", "The ground state's moments on americium are the spins alone, without the orbital moments that spin–orbit coupling brings. In trivalent americium, the usual kind, the orbital moment cancels the spin, so americium may really have no moment.", "DFT can miss strong correlation in the 5f bands of americium, so the real states at the Fermi level may be quite different.", "r²SCAN+rVV10 can give a metal moments that are too large, or that the real one lacks, and can choose the wrong order."], "caution": "The crystal's structure or ground state is in some doubt; see the notes after the results.", "values": {"band_gap_eV": 0.39, "gap_type": "indirect", "valence_top_at": "Γ", "conduction_bottom_at": "zone-boundary point k = (0.5, 0, 0.5)", "least_direct_gap_eV": 0.9, "least_direct_gap_at": "zone-boundary point k = (0, 0, 1.5)", "band_gap_with_spin_orbit_eV": null}, "structure": {"cell": {"a": 4.652, "c": 26.778}, "sites": [["Fr", "3a", 0, 0, 0], ["Am", "3b", 0, 0, 0.5], ["Te", "6c", 0, 0, 0.2289]], "relaxed_in": "r²SCAN+rVV10", "starting_structure": "a guess, made by putting other elements into another crystal's structure, with its cell estimated from like compounds, by learned potentials and a fit to DFT's volumes"}, "ground_state": {"method": "r²SCAN+rVV10", "program": "our DFT code", "energy_above_hull_meV_per_atom": 14, "band_gap_eV": 0.0, "band_gap_with_spin_orbit_eV": 0.0, "magnetic_order": "ferromagnetic", "kind_of_order_is_decided_in_this_method": false}, "notes_on_the_results": {"notes": ["Both edges belong to the majority spin.", "The remaining notes are on the crystal's structure and ground state.", "The magnetic order is undecided, since the lowest states are too close to rank with confidence."]}, "run_times": {"this_property": ["Our DFT code, HSE06 single point with band energies, 3 runs (4 atoms, 100 k-points, spin-polarised): from 7.1 min (bands at 3 k-points) to 16 min (bands at 7 k-points) on 16 vCPUs (Intel Xeon), summing to 33 min.", "Our DFT code, PBEsol+U single point, 2 runs (4 atoms, 25 k-points, spin-polarised): 10 to 11 s each on 4 vCPUs (Intel Xeon).", "Our DFT code, PBEsol+U search for the lowest filling of the orbitals (4 atoms, 25 k-points, spin-polarised, light settings): 1.8 min on 4 vCPUs (Intel Xeon).", "Together these used 9.0 vCPU-hours."]}}